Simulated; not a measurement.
{"formula": "KTl(SeH)2", "space_group": "I4/m", "property": "band gap", "method": {"name": "HSE06, without phonons or spin–orbit coupling, but for the values that name the coupling", "program": "dft", "known_error": "In our tests on 56 compounds of Tl, Pb or Bi, HSE06 without spin–orbit coupling missed the measured gap by 0.5 eV on average, and was usually too wide."}, "notes": ["The change that spin–orbit coupling makes to the gap is from HSE06 made self-consistent with it.", "In our tests on 16 gaps under 4 eV, HSE06 with the coupling was 0.2 eV narrower than measured on average, and it can be 1 eV narrower in an ionic crystal.", "Coordinates of k are in the reciprocal axes of the conventional cell."], "structure": {"cell": {"a": 7.904, "c": 8.962}, "sites": [["K", "4d", 0, 0.5, 0.25], ["Tl", "4e", 0, 0, 0.2202], ["H", "8h", 0.2513, 0.3965, 0], ["Se", "8h", 0.209, 0.7432, 0]], "relaxed_in": "r²SCAN", "starting_structure": "a calculated one, made by putting other elements into a structure from the Materials Project or the Crystallography Open Database and relaxing it with the learned potential PET-OMat"}, "values": {"band_gap_eV": 2.44, "gap_type": "direct", "valence_top_at": "zone-boundary point k = (0, 0, 1)", "conduction_bottom_at": "zone-boundary point k = (0, 0, 1)", "least_direct_gap_eV": 2.44, "band_gap_with_spin_orbit_eV": 2.2, "least_direct_gap_with_spin_orbit_eV": 2.2}, "ground_state": {"method": "r²SCAN", "program": "dft", "energy_above_hull_meV_per_atom": 12, "band_gap_eV": 2.13, "band_gap_with_spin_orbit_eV": 1.88, "magnetic_order": "none"}, "run_times": {"this_property": ["HSE06 single point with band energies, 2 runs (12 atoms, bands at 1 k-point): 6 s (16 k-points) and 15 s (32 k-points) on 16 vCPUs.", "HSE06+SOC single point with band energies (12 atoms, 16 k-points, bands at 1 k-point): 59 s on 16 vCPUs (Intel Xeon).", "Together these used 21 vCPU-minutes."]}}